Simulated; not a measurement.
{"formula": "Sr6MgAl2", "space_group": "Immm", "property": "plasma frequency and Fermi velocity", "method": {"name": "r²SCAN", "program": "The DFT code and BoltzTraP2 26.3.1", "known_error": "In our tests on 28 metals, its plasma frequencies missed the measured ones by 13% in the median and were mostly too high, most of all in the magnets Fe and FeSn, at 1.7 and 2.6 times the measured."}, "notes": ["BoltzTraP2 interpolated the bands from 1000 irreducible k-points. The sums over the Fermi surface are at 300 K, without spin–orbit coupling. The plasma frequency is Drude's, unscreened. All electrons are taken to have one mean free path λ, which isn't calculated. Correlations that make electrons heavier are left out.", "These are the figures of the magnetic order that is given, and can change much with that order."], "caution": "The crystal's structure or ground state is in some doubt; see the notes after the results.", "structure": {"cell": {"a": 10.879, "b": 11.141, "c": 12.302}, "sites": [["Sr", "8l", 0, 0.306, 0.3212], ["Sr", "8m", 0.2029, 0, 0.2401], ["Sr", "8n", 0.1874, 0.2802, 0], ["Mg", "2a", 0, 0, 0], ["Mg", "2c", 0.5, 0.5, 0], ["Al", "4e", 0.3693, 0, 0], ["Al", "4j", 0.5, 0, 0.3934]], "relaxed_in": "r²SCAN", "starting_structure": "a calculated one from the Alexandria database"}, "values": {"plasma_frequency_eV": 1.61, "rms_fermi_velocity_1e5_m_per_s": 2.67, "resistivity_times_mean_free_path_1e-16_ohm_m2": 54.2, "lowest_plasma_frequency_eV": 1.33, "highest_plasma_frequency_eV": 1.87, "resistivity_times_mean_free_path_along_best_axis_1e-16_ohm_m2": 40.8, "resistivity_times_mean_free_path_along_worst_axis_1e-16_ohm_m2": 77.8, "spin_polarisation_of_current_percent": -40}, "ground_state": {"method": "r²SCAN", "program": "dft", "energy_above_hull_meV_per_atom": 45, "magnetic_order": "ferromagnetic"}, "notes_on_the_results": {"notes": ["The plasma frequency is 1.87 eV along b, 1.57 along c and 1.33 along a, with a root mean square of 1.61.", "The resistivity times λ is 40.8 × 10⁻¹⁶ Ω m² along b, 55.6 along c and 77.8 along a, with a harmonic mean of 54.2.", "The mean plasma frequency is 0.88 eV for the majority spin and 1.35 eV for the minority spin, which add in squares. In these sums the two spins have 0.18 and 0.40 states per eV and atom, with root-mean-square velocities of 2.61 and 2.69 × 10⁵ m/s. With one relaxation time, the current's spin polarisation is 40%, in favour of the minority spin.", "The remaining notes are on the crystal's structure and ground state.", "DFT often gives a metal weak moments that the real one lacks, so this one's may not be real."]}, "run_times": {"this_property": ["r²SCAN single point with band energies, 10 runs (18 atoms, 5×5×5 k-mesh, spin-polarised): from 62 s (bands at 25 k-points) to 2.2 min (bands at 320 k-points) on 16 vCPUs (AMD EPYC), summing to 16 min.", "BoltzTraP2, band interpolation and Boltzmann transport, 5 runs (18 atoms): from 4 s (22 bands, 25 irreducible k-points) to 10 s (23 bands, 1,000 irreducible k-points) on 4 vCPUs (Intel Xeon), summing to 27 s.", "Together these used 4.4 vCPU-hours."]}}